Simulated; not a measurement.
{"formula": "MoCoP", "space_group": "P2_1/m", "property": "electric field gradients and quadrupole couplings", "method": {"name": "r²SCAN", "program": "dft", "known_error": "In our tests on 74 crystals, none a known magnet or with a U, 83 quadrupole couplings lay typically 10% from the measured ones, but small ones can be far off, and in four salts with nearly degenerate d orbitals Fe's Mössbauer splittings were mostly 1.6 to 3 times too large."}, "notes": ["The gradients are for atoms at rest. Vzz is the tensor's principal value of largest size. A coupling is the size of eQVzz/h, for the isotope's tabulated quadrupole moment Q (Stone, IAEA, INDC(NDS)-0833, 2021). A site's number counts its element's sites in the structure's order.", "The gradients are those of the magnetic state, whose order, uneven filling of the orbitals or slight distortion can give a site a gradient or an asymmetry that the structure's symmetry forbids. Where it makes a site's atoms differ, the largest is given. An NQR line leaves out the hyperfine field of that order, which would split it.", "The remaining notes are on the crystal's structure and ground state.", "r²SCAN puts the magnetic metals Cr, Fe and Co too low in energy beside many of their compounds, so one that has been made can seem unstable, most of all where that element is among its competing phases."], "caution": "Some of these results are doubtful; see the notes after them.", "structure": {"cell": {"a": 5.8, "b": 3.732, "c": 9.95, "beta": 90.21}, "sites": [["Mo", "2e", 0.0292, 0.25, 0.2151], ["Mo", "2e", 0.5348, 0.25, 0.1178], ["Mo", "2e", 0.6453, 0.25, 0.4155], ["Co", "2e", 0.0162, 0.25, 0.5862], ["Co", "2e", 0.1387, 0.25, 0.9578], ["Co", "2e", 0.6402, 0.25, 0.7095], ["P", "2e", 0.2398, 0.25, 0.4132], ["P", "2e", 0.2717, 0.25, 0.7489], ["P", "2e", 0.7635, 0.25, 0.9201]], "relaxed_in": "r²SCAN", "starting_structure": "a calculated one from the Alexandria database"}, "values": {"sites": {"Mo1": {"Vzz_1e21_V_per_m2": -11.9, "asymmetry": 0.28, "isotope": "95Mo", "quadrupole_coupling_size_MHz": 6.32, "highest_NQR_line_MHz": 1.87}, "Mo2": {"Vzz_1e21_V_per_m2": -7.71, "asymmetry": 0.55, "isotope": "95Mo", "quadrupole_coupling_size_MHz": 4.1, "highest_NQR_line_MHz": 1.17}, "Mo3": {"Vzz_1e21_V_per_m2": -11.2, "asymmetry": 0.46, "isotope": "95Mo", "quadrupole_coupling_size_MHz": 5.97, "highest_NQR_line_MHz": 1.72}, "Co1": {"Vzz_1e21_V_per_m2": -2.22, "asymmetry": 0.22, "Vzz_axis": "towards a neighbouring P", "isotope": "59Co", "quadrupole_coupling_size_MHz": 22.5, "highest_NQR_line_MHz": 4.8}, "Co2": {"Vzz_1e21_V_per_m2": 0.59, "asymmetry": 0.62, "Vzz_axis": "along b", "isotope": "59Co", "quadrupole_coupling_size_MHz": 6.0, "highest_NQR_line_MHz": 1.23}, "Co3": {"Vzz_1e21_V_per_m2": 2.09, "asymmetry": 0.73, "Vzz_axis": "along c", "isotope": "59Co", "quadrupole_coupling_size_MHz": 21.3, "highest_NQR_line_MHz": 4.3}, "P1": {"Vzz_1e21_V_per_m2": 3.64, "asymmetry": 0.85}, "P2": {"Vzz_1e21_V_per_m2": 0.91, "asymmetry": 0.47}, "P3": {"Vzz_1e21_V_per_m2": -1.96, "asymmetry": 0.24}}}, "ground_state": {"method": "r²SCAN", "program": "dft", "energy_above_hull_meV_per_atom": 13, "magnetic_order": "ferromagnetic", "kind_of_order_is_decided_in_this_method": false}, "notes_on_the_results": {"notes": ["By Löwdin's projections, Co1's d orbitals hold 8.00 electrons, and dxy + dx²−y² − (dxz + dyz)/2 − dz² is −0.03, with z along the axis of Vzz; Co2's d orbitals hold 7.99 electrons, and dxy + dx²−y² − (dxz + dyz)/2 − dz² is −0.02, with z along the axis of Vzz; Co3's d orbitals hold 8.00 electrons, and dxy + dx²−y² − (dxz + dyz)/2 − dz² is +0.04, with z along the axis of Vzz. These counts move charge from anions to cations, so they compare only between sites with like neighbours, and to about 0.03 electron. A positive imbalance makes Vzz more positive, but uneven p orbitals, which aren't counted, often outweigh it.", "At Mo1, Mo2, Mo3, P1, P2 and P3, a coarser mesh of k-points may change the gradient by up to a quarter, or by 0.04 × 10²¹ V/m² where it is small.", "Where the asymmetry is near 1, Vzz's sign and axis say little.", "The remaining notes are on the crystal's structure and ground state.", "The crystal lies 13 meV per atom above another structure of this formula, one from the Materials Project in space group Pnma.", "The magnetic order is undecided, since the lowest states are too close to rank with confidence. DFT often gives a metal weak moments that the real one lacks, so this one's may not be real."]}, "run_times": {"this_property": ["r²SCAN single point with electric field gradients, 2 runs (18 atoms, spin-polarised): 2.0 min (440 k-points) and 5.0 min (864 k-points) on 16 vCPUs (Intel Xeon).", "r²SCAN single point (18 atoms, 440 k-points, spin-polarised): 3.7 min on 16 vCPUs (Intel Xeon).", "Together these used 2.9 vCPU-hours."]}}